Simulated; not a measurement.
{"formula": "CaIr2Zn3", "space_group": "P6/mmm", "property": "optical response and colour of a metal", "method": {"name": "r²SCAN", "program": "dft", "known_error": "In our tests on 21 metals, its reflectance near 633 nm missed the measured one by 4 percentage points in the median, but by 19 to 28 in copper, TiN and AuAl₂, and in an earlier test by 38 in VN."}, "notes": ["The spectrum is that of independent particles, without local fields or spin–orbit coupling. The free electrons' damping isn't calculated, but taken as 0.1 eV. The transitions between bands are smeared by 0.1 eV, and their lifetimes, which would smooth peaks and dips, are left out.", "A reflectance is a flat surface's at normal incidence, and the colour is that of its mirror reflection in daylight. They and ε are means over polarisations. The film is free-standing and has that mean ε, and the sunlight is AM1.5G. The sphere is far smaller than the wavelength, and a value for a range is a mean over photon energy.", "The lowest plasmon is taken as the first energy at which ε₁ rises through zero with an ε₂ under 2, or under 5 if that zero is sharp. The strongest peak of energy loss can lie far higher. Over 8 eV ε₁ often grazes zero, so the plasmon can be many eV wide, and another zero could have counted. Its energy hasn't been tested against measurement."], "caution": "The crystal's structure or ground state is in some doubt; see the notes after the results.", "values": {"unscreened_plasma_energy_of_free_electrons_eV": 4.57, "least_unscreened_plasma_energy_over_polarisations_eV": 2.56, "polarisation_of_plasmon_and_onset": "along c", "lowest_plasmon_eV": 12.91, "interband_onset_eV": null, "reflectance_percent": {"450 nm": 43, "550 nm": 57, "633 nm": 66, "650 nm": 67}, "permittivity_at_633_nm": {"ε1": -8.0, "ε2": 14}, "interband_ε2": {"0.5 eV": 27, "0.75 eV": 27, "1 eV": 30, "1.25 eV": 27, "1.5 eV": 25, "2 eV": 13, "3 eV": 9.2, "5 eV": 6.8}, "plasmonic_quality_−ε1/ε2_at_633_nm": 0.57, "colour_CIELAB": {"L*": 80, "a*": 3, "b*": 13, "C*": 13}, "sunlight_absorbed_by_an_opaque_piece_percent": 37, "daylight_through_a_10_nm_film_percent": 35, "width_of_hyperbolic_range_eV": 0.15, "absorption_of_a_small_sphere_in_water_um2_per_um3": {"400 to 700 nm": 25, "700 to 1350 nm": 3.2}, "mean_interband_ε2_from_800_to_2500_nm": 28}, "structure": {"cell": {"a": 9.284, "c": 4.125}, "sites": [["Ca", "1a", 0, 0, 0], ["Ca", "2d", "1/3", "2/3", 0.5], ["Ir", "6l", 0.1812, 0.3624, 0], ["Zn", "3f", 0.5, 0, 0], ["Zn", "6k", 0.2949, 0, 0.5]], "relaxed_in": "r²SCAN", "starting_structure": "a guess, made by putting other elements into another crystal's structure, and relaxing or resizing it with learned potentials"}, "ground_state": {"method": "r²SCAN", "program": "dft", "energy_above_hull_meV_per_atom": 0, "magnetic_order": "none"}, "notes_on_the_results": {"notes": ["The free electrons' plasma energy is 4.57 eV (2.6 across c and 7.0 along c). The plasmon is given for light polarised along c, where the crystal conducts best. That polarisation's ε₁ first rises through zero at 3.25 eV, but with an ε₂ of 6.1 that is too damped to count as a plasmon. The lowest zero that is sharp, or has little loss, is the plasmon at 12.91 eV. By axis, the lowest plasmons are: 6.21 eV (a zero at 0.48 eV is too damped) across c and none under 8 eV (a zero at 3.25 eV is too damped) along c.", "For light polarised along c, the ε₂ of the transitions between bands is already over 1 at 0.3 eV, the lowest energy that is looked at, so no onset is given. A clear window, in which it stays under 1 just above the plasmon, is looked for only where the plasmon lies under 5 eV.", "At 633 nm, by axis, ε is −7.2 + 18i across c and −9.6 + 5.5i along c. Depending on the polarisation, it reflects 61% across c and 75% along c, a contrast of 14 points.", "The absorption of a small sphere of it in water has no strong, clear peak between 0.5 and 5 eV, but rises to 59 μm² per μm³ by 5 eV. The sphere's plasmon needs ε₁ near −3.5 and a small ε₂.", "From 0.57 eV to 0.72 eV the crystal is hyperbolic: ε₁ is negative for one polarisation and positive for another, and in both larger in size than ε₂. The loss matters least at 0.64 eV, where ε is 27 + 21i across c and −160 + 64i along c. Its lower end is set by the positive ε₁, and just beyond it ε is 16 + 17i across c. Its upper end is set by the positive ε₁, and just beyond it ε is 30 + 30i across c.", "The remaining notes are on the crystal's structure and ground state.", "Learned potentials relaxed some other structures of this formula and put them higher, and DFT didn't calculate them, so one may still be lower."]}, "run_times": {"this_property": ["r²SCAN single point with independent-particle optics (18 atoms, 275 k-points, 259 bands, k·p interpolation between the k-points): 7.8 min on 4 vCPUs (Intel Xeon)."]}}